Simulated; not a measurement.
{"formula": "CaCu2In5", "space_group": "Immm", "property": "Bader charges", "method": {"name": "r²SCAN, with Bader's analysis of the density", "program": "our DFT code", "known_error": "In our tests on over 100 crystals, our DFT code's and VASP's mean charges of an element differed by 0.01 e in the median, and by about 0.3 e at most, in perchlorates, where our DFT code's match a calculation with all the electrons."}, "notes": ["A Bader charge is not an oxidation state: in a salt it's usually smaller, and in an alloy it also counts how the atoms share the space.", "Our own script averages the atoms' charges, and gives any maximum of the density on a bond between two like atoms of a non-metal or metalloid to those atoms.", "Electrons between the atoms, as in an electride, count as an atom's unless the density has a maximum there."], "values": {"mean_charges_e": {"Ca": 1.43, "Cu": -0.52, "In": -0.08}, "mean_basin_volumes_Å3": {"Ca": 16.7, "Cu": 18.8, "In": 24.8}}, "structure": {"cell": {"a": 4.311, "b": 7.806, "c": 10.595}, "sites": [["Ca", "2a", 0, 0, 0], ["Cu", "4j", 0.5, 0, 0.2518], ["In", "2d", 0.5, 0, 0.5], ["In", "8l", 0, 0.1975, 0.3485]], "relaxed_in": "r²SCAN", "starting_structure": "a calculated one from the Alexandria database"}, "ground_state": {"method": "r²SCAN", "program": "our DFT code", "energy_above_hull_meV_per_atom": 63, "magnetic_order": "none"}, "notes_on_the_results": {"notes": ["The remaining notes are on the crystal's structure and ground state.", "The crystal's relaxation began in space group C2/m with 8 atoms in the primitive cell, and ended within 0.03 Å of the higher symmetry of space group Immm."]}, "run_times": {"this_property": ["Our DFT code, r²SCAN single point with Bader charges (8 atoms, 540 k-points): 22 s on 16 vCPUs (Intel Xeon)."]}}